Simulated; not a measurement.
{"material": "amorphous SiO₂/largely crystalline HfO₂ with an oxide layer of 50% Al and 50% Ba", "family": "dipole layers between amorphous silica and largely crystalline hafnia", "design": {"dopant": "Ba", "codopant": "Al", "share": 50}, "added_cations_1e14_per_cm2": {"Al": 3.63, "Ba": 3.63}, "method": "Learned potentials made this structure. NEP89 quenched the two films, and PET-MAD relaxed them, and then, with every mass set to 25 u, melted the middle of the stack at 5000 K, held it at 3200 K for 4.5 ps, cooled it to 1400 K in 9 ps and then to 100 K, and relaxed it. r²SCAN at 500 eV (PAW, Γ point, dipole correction) then relaxed it for up to 12 steps, towards 0.12 eV/Å. Atoms tagged 0 stayed where the potentials put them, and those tagged 2 moved as one body. The undoped stacks' and crystalline oxides' values were calculated beforehand in the DFT code, with the same PAW files. A threshold shift is the vacuum step of a blank, which is the same stack with a layer of HfO₂, less this stack's.", "check_against_measurements": "This method missed its check: for six elements, differences between mean shifts were 0.32 V off, where 0.25 was allowed and predicting no change gives 0.44. That supports a large change's direction, and not its size. The other quantities are unchecked. Measured with Al alone, in other stacks: +40 mV for each 10¹⁴/cm² (Suarez-Segovia et al., IEEE Electron Device Letters), and +0.12 V for 0.56 nm of its oxide (Zheng et al., IEEE Transactions on Electron Devices, 2022). No measured shift was compared for Ba.", "limits": "There is no silicon channel, gate metal or fixed charge, and the layer was put at the interface by hand. The potentials have no explicit long-range electrostatics. PET-MAD's energies favour large dipoles more than r²SCAN's do, so it probably exaggerates differences between layers. The slab's free faces can set its gap. The melt's height is fixed by an assumed volume for each oxide, which the added thickness mostly repeats.", "note": "This is one small glass. Its step scatters from glass to glass by 0.6 to 1.2 V, depending on the layer, so only the mean of many is a prediction. A state's shares are as the DFT code divides it among the atoms, and another division would give other shares.", "zero_of_the_shifts": "The blank only adds HfO₂ to HfO₂, which should shift nothing, yet its vacuum step lies 0.26 ± 0.05 V from that of the stack with no layer, for an unknown cause. So the zero of these shifts is unsure by about that much, and those from the blank were mostly more negative than the measured ones.", "threshold_shift_of_all_cells_V": {"mean": -0.695, "standard_error": 0.081, "cells": 128, "mean_from_the_stack_with_no_layer": -0.43}, "r2SCAN": {"vacuum_step_hafnia_less_silica_eV": -1.645, "slab_gap_eV": 3.544, "highest_filled_state_shares": {"O": 0.93, "Si": 0.04, "Hf": 0.0, "Ba": 0.03, "Al": 0.0}, "lowest_empty_state_shares": {"O": 0.51, "Si": 0.0, "Hf": 0.48, "Ba": 0.0, "Al": 0.0}, "threshold_shift_V": 1.191, "largest_force_left_eV_per_angstrom": 0.092, "dopants": {"Al": {"effective_coordination_number": 4.08, "oxygen_bond_angstrom": 1.802, "share_of_its_oxygens_on_Si": 0.5, "share_of_its_oxygens_on_Hf": 0.62}, "Ba": {"effective_coordination_number": 5.42, "oxygen_bond_angstrom": 2.737, "share_of_its_oxygens_on_Si": 0.67, "share_of_its_oxygens_on_Hf": 0.52}}, "Si_O_Si_bridges": 42, "oxygens_on_one_Si": 13, "O_O_bonds": 0}, "structure_from_the_learned_potentials": {"cell_angstrom": [10.5, 10.5, 29.0], "elements": "O O Si Si Si O O O Si O O Si O O Si O Si O Si Si O O O O O Si O Si O O O O Si O Si Si O O Si O O O O Si O O O O O O Si O O Si O O O O O O Si O Si O Si Si O O O Si Si O O O O O O O Hf O O Hf O Hf O Hf Hf O Hf O Hf Hf O O Hf O O O Hf O O O O O O Hf O O Hf O O Hf O O Hf O Hf O Hf O Hf Hf Hf O Hf O Hf O O O Hf O O O O O O O O O Hf O O Hf Ba Ba Al Al O O O O O Al Ba O Ba O O O Al O", "tags": "111000111001100110111010000111100000001000100111101011110011111010111000221111211121221112211211222122211221112111112111122122111212121122111112111111111111111111", "positions_angstrom": [[5.309, 3.14, 10.138], [0.002, 0.485, 10.408], [1.212, 6.242, 11.111], [5.177, 0.056, 6.825], [10.236, 8.836, 7.211], [8.065, 0.122, 8.524], [3.495, 5.488, 13.883], [5.068, 0.54, 10.873], [7.759, 0.211, 11.973], [1.141, 4.42, 7.604], [4.697, 5.555, 5.644], [2.013, 4.963, 13.764], [9.145, 0.481, 12.805], [2.021, 5.082, 5.24], [1.091, 3.98, 6.038], [2.831, 7.047, 11.331], [6.596, 7.114, 13.276], [6.965, 6.523, 6.788], [9.203, 10.143, 9.599], [4.781, 4.508, 9.409], [1.355, 6.46, 9.428], [5.476, 10.496, 8.388], [8.219, 6.748, 9.288], [4.266, 1.364, 6.426], [8.49, 2.088, 6.795], [3.159, 6.142, 5.77], [2.283, 10.496, 5.454], [5.693, 1.999, 11.197], [1.204, 4.835, 15.159], [3.005, 9.973, 9.905], [5.072, 5.772, 10.394], [9.384, 10.019, 6.415], [2.674, 8.983, 5.968], [4.204, 9.258, 6.545], [2.622, 1.268, 6.438], [8.585, 3.684, 6.451], [8.774, 4.814, 7.632], [2.877, 6.382, 7.357], [4.608, 9.96, 9.72], [6.706, 0.15, 6.218], [2.934, 7.616, 5.086], [1.292, 8.655, 6.799], [4.951, 8.423, 10.173], [8.154, 0.487, 6.946], [1.854, 2.555, 5.86], [8.257, 9.684, 10.813], [3.203, 4.489, 9.126], [1.27, 0.095, 12.876], [5.233, 2.452, 12.695], [9.471, 7.399, 7.018], [5.598, 2.121, 14.248], [7.084, 4.106, 5.86], [8.508, 4.773, 11.163], [1.488, 3.178, 11.618], [6.691, 10.099, 12.953], [7.758, 7.023, 12.154], [10.009, 3.853, 5.605], [5.543, 4.683, 8.008], [5.173, 7.364, 12.497], [10.174, 6.92, 11.158], [0.091, 0.81, 12.13], [2.154, 3.478, 13.074], [4.435, 7.108, 11.025], [2.164, 1.002, 7.998], [8.665, 6.313, 10.856], [2.068, 5.464, 8.42], [1.188, 4.575, 10.921], [7.309, 1.671, 11.339], [4.961, 0.7, 14.78], [8.352, 6.4, 7.65], [6.032, 5.204, 6.534], [10.206, 9.215, 8.791], [9.364, 3.423, 22.269], [1.859, 10.283, 21.651], [9.969, 1.89, 20.516], [4.924, 4.032, 19.063], [8.577, 0.033, 16.283], [9.518, 3.466, 18.492], [3.301, 8.684, 22.099], [10.043, 5.657, 17.081], [7.646, 4.667, 20.256], [7.953, 9.199, 17.964], [9.943, 8.767, 23.914], [5.87, 3.885, 20.876], [1.889, 1.688, 23.575], [3.07, 1.647, 21.913], [6.967, 10.277, 15.004], [5.058, 5.842, 21.039], [5.684, 3.47, 17.264], [4.118, 3.465, 22.065], [8.676, 1.504, 22.065], [0.488, 0.182, 19.876], [0.551, 8.692, 19.386], [6.8, 4.839, 22.81], [5.872, 0.121, 21.137], [4.28, 2.013, 17.2], [9.755, 7.117, 22.028], [7.202, 7.83, 23.84], [5.926, 6.703, 22.889], [6.937, 1.898, 17.736], [9.87, 10.258, 21.774], [1.494, 3.639, 21.776], [1.97, 8.735, 23.729], [6.8, 2.078, 21.342], [6.432, 5.799, 14.338], [0.616, 7.01, 23.489], [1.713, 6.899, 21.79], [2.019, 1.777, 20.152], [5.841, 7.428, 19.881], [2.526, 5.041, 19.994], [1.882, 5.114, 23.798], [5.094, 0.483, 18.08], [1.699, 3.835, 17.879], [6.228, 9.584, 16.823], [9.158, 1.664, 17.495], [3.294, 7.995, 20.209], [8.709, 5.327, 22.03], [8.396, 7.846, 16.536], [0.78, 3.414, 19.757], [4.703, 7.168, 15.55], [1.466, 7.012, 19.722], [3.013, 5.26, 22.09], [0.501, 3.472, 23.47], [2.402, 6.594, 17.936], [8.372, 8.626, 22.435], [9.885, 1.506, 23.757], [3.456, 7.994, 16.918], [10.318, 5.472, 19.998], [8.961, 0.013, 18.997], [7.369, 10.42, 22.433], [6.595, 6.961, 16.378], [9.906, 5.297, 23.81], [0.534, 1.076, 18.052], [5.386, 8.475, 21.652], [7.393, 7.09, 21.403], [3.557, 9.828, 17.704], [3.931, 6.85, 23.151], [4.297, 0.107, 22.337], [6.924, 8.194, 14.487], [6.329, 9.526, 19.446], [8.746, 5.398, 18.555], [4.706, 1.179, 19.933], [7.702, 7.282, 18.876], [0.677, 10.356, 23.363], [8.618, 3.73, 13.323], [2.109, 1.107, 16.066], [0.425, 4.192, 16.62], [1.891, 0.769, 9.652], [5.248, 7.269, 17.992], [1.144, 6.05, 12.9], [5.309, 3.485, 15.091], [4.186, 4.889, 16.757], [2.23, 2.089, 10.723], [4.695, 5.299, 15.042], [3.465, 9.375, 13.17], [2.237, 8.685, 15.528], [0.043, 7.459, 15.085], [10.109, 2.711, 16.034], [7.112, 5.093, 17.123], [0.076, 2.445, 12.088], [3.183, 4.872, 18.267], [7.178, 1.794, 14.504]]}, "structure_after_r2SCAN": {"cell_angstrom": [10.5, 10.5, 29.0], "elements": "O O Si Si Si O O O Si O O Si O O Si O Si O Si Si O O O O O Si O Si O O O O Si O Si Si O O Si O O O O Si O O O O O O Si O O Si O O O O O O Si O Si O Si Si O O O Si Si O O O O O O O Hf O O Hf O Hf O Hf Hf O Hf O Hf Hf O O Hf O O O Hf O O O O O O Hf O O Hf O O Hf O O Hf O Hf O Hf O Hf Hf Hf O Hf O Hf O O O Hf O O O O O O O O O Hf O O Hf Ba Ba Al Al O O O O O Al Ba O Ba O O O Al O", "tags": "111000111001100110111010000111100000001000100111101011110011111010111000221111211121221112211211222122211221112111112111122122111212121122111112111111111111111111", "positions_angstrom": [[5.307, 3.196, 10.084], [-0.043, 0.516, 10.401], [1.212, 6.315, 11.045], [5.177, 0.056, 6.825], [10.236, 8.836, 7.211], [8.065, 0.122, 8.524], [3.63, 5.517, 13.604], [4.989, 0.628, 10.82], [7.703, 0.274, 11.858], [1.141, 4.42, 7.604], [4.697, 5.555, 5.644], [2.107, 5.097, 13.647], [9.061, 0.478, 12.767], [2.021, 5.082, 5.24], [1.091, 3.98, 6.038], [2.839, 7.117, 11.221], [6.644, 7.316, 13.155], [6.965, 6.523, 6.788], [9.197, 10.139, 9.588], [4.78, 4.566, 9.404], [1.326, 6.491, 9.373], [5.476, 10.496, 8.388], [8.212, 6.799, 9.256], [4.266, 1.364, 6.426], [8.49, 2.088, 6.795], [3.159, 6.142, 5.77], [2.283, 10.496, 5.454], [5.69, 2.057, 11.126], [1.41, 5.117, 15.087], [2.962, 10.012, 9.937], [5.1, 5.833, 10.373], [9.384, 10.019, 6.415], [2.674, 8.983, 5.968], [4.204, 9.258, 6.545], [2.622, 1.268, 6.438], [8.585, 3.684, 6.451], [8.774, 4.814, 7.632], [2.877, 6.382, 7.357], [4.564, 10.013, 9.687], [6.706, 0.15, 6.218], [2.934, 7.616, 5.086], [1.292, 8.655, 6.799], [4.936, 8.48, 10.093], [8.154, 0.487, 6.946], [1.854, 2.555, 5.86], [8.232, 9.68, 10.783], [3.196, 4.532, 9.164], [1.195, 0.2, 12.887], [5.218, 2.55, 12.606], [9.471, 7.399, 7.018], [5.692, 2.352, 14.146], [7.084, 4.106, 5.86], [8.552, 4.875, 11.156], [1.397, 3.237, 11.599], [6.554, 10.272, 12.812], [7.794, 7.169, 12.046], [10.009, 3.853, 5.605], [5.543, 4.683, 8.008], [5.2, 7.519, 12.409], [10.192, 7.035, 11.11], [0.009, 0.876, 12.113], [2.068, 3.557, 13.057], [4.442, 7.178, 10.966], [2.164, 1.002, 7.998], [8.692, 6.403, 10.805], [2.068, 5.464, 8.42], [1.132, 4.632, 10.889], [7.298, 1.708, 11.171], [5.094, 0.955, 14.791], [8.352, 6.4, 7.65], [6.032, 5.204, 6.534], [10.206, 9.215, 8.791], [9.383, 3.88, 22.002], [1.877, 10.74, 21.384], [9.998, 2.337, 20.255], [4.941, 4.42, 18.871], [8.653, 0.362, 16.106], [9.543, 3.863, 18.23], [3.32, 9.141, 21.832], [10.011, 5.972, 16.735], [7.693, 5.09, 20.008], [8.074, 9.56, 17.749], [9.962, 9.224, 23.647], [5.912, 4.339, 20.654], [1.908, 2.145, 23.308], [3.089, 2.104, 21.646], [7.071, 10.502, 14.813], [5.077, 6.295, 20.796], [5.686, 3.805, 17.092], [4.137, 3.922, 21.798], [8.695, 1.961, 21.798], [0.51, 0.614, 19.624], [0.54, 9.116, 19.1], [6.819, 5.296, 22.543], [5.887, 0.546, 20.851], [4.263, 2.379, 17.002], [9.774, 7.574, 21.761], [7.221, 8.287, 23.573], [5.945, 7.16, 22.622], [6.947, 2.215, 17.458], [9.888, 10.715, 21.507], [1.513, 4.096, 21.509], [1.989, 9.192, 23.462], [6.799, 2.51, 21.047], [6.514, 6.04, 14.23], [0.634, 7.467, 23.222], [1.731, 7.356, 21.523], [2.042, 2.23, 19.893], [5.81, 7.869, 19.615], [2.569, 5.511, 19.744], [1.9, 5.571, 23.531], [5.118, 0.805, 17.755], [1.711, 4.221, 17.693], [6.328, 9.778, 16.604], [9.173, 2.038, 17.269], [3.308, 8.457, 19.944], [8.728, 5.784, 21.763], [8.504, 8.18, 16.338], [0.794, 3.857, 19.528], [4.747, 7.463, 15.286], [1.483, 7.448, 19.452], [3.032, 5.717, 21.823], [0.52, 3.929, 23.203], [2.366, 6.971, 17.659], [8.39, 9.083, 22.168], [9.904, 1.964, 23.49], [3.461, 8.302, 16.605], [10.347, 5.937, 19.698], [8.977, 0.446, 18.819], [7.388, 10.877, 22.166], [6.639, 7.34, 16.25], [9.924, 5.754, 23.543], [0.552, 1.437, 17.778], [5.405, 8.932, 21.385], [7.416, 7.556, 21.124], [3.599, 10.147, 17.343], [3.95, 7.307, 22.884], [4.316, 0.564, 22.07], [7.046, 8.422, 14.314], [6.393, 9.92, 19.178], [8.763, 5.778, 18.261], [4.697, 1.489, 19.6], [7.615, 7.623, 18.543], [0.696, 10.814, 23.096], [8.704, 4.039, 13.402], [2.104, 1.395, 15.762], [0.451, 4.52, 16.424], [1.844, 0.806, 9.65], [5.164, 7.583, 17.774], [1.197, 6.161, 12.803], [5.457, 3.751, 14.936], [4.206, 5.213, 16.526], [2.142, 2.131, 10.722], [4.781, 5.586, 14.833], [3.547, 9.653, 12.94], [2.254, 8.963, 15.213], [0.064, 7.763, 14.75], [10.098, 3.077, 15.783], [7.112, 5.432, 16.946], [-0.021, 2.508, 12.07], [3.188, 5.274, 18.018], [7.28, 2.011, 14.267]]}, "run_times": ["melt and quench of 2 cells with the learned potential PET-MAD, 64 runs (162 atoms): 2,515 to 5,271 s each on 4 vCPUs (AMD EPYC, Intel Xeon).", "r²SCAN relaxation, 128 runs (162 atoms): 84 to 915 s each on 16 vCPUs (AMD EPYC, Intel Xeon).", "HSE06 single point, 4 runs (162 atoms): 379 to 1,149 s each on 16 vCPUs (AMD EPYC, Intel Xeon)."]}